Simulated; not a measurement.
{"formula": "Y2Pd2O5", "space_group": "P4_2/m", "property": "refractive index and optical absorption", "method": {"name": "r²SCAN by independent particles, moved to HSE06's gap, without excitons, local fields, phonons or spin–orbit coupling", "program": "dft", "known_error": "In our tests on 54 crystals with direct gaps over 1.2 eV, it missed the refractive index measured below the gap by 3% on average, while Abbe numbers were about a quarter too high, and absorption near the edge was often only half the measured."}, "notes": ["If this gap lies between the filled and the empty d levels of Pd, excitations within that shell can absorb light far below it.", "The onsets share the error of HSE06's gap. We have no test on such crystals, and in our tests on nine compounds of Pd, Pt or Ir without moments, none an oxide, fluoride or chloride, HSE06 missed the measured gap by 0.3 eV on average, either way.", "The remaining notes are on the crystal's structure and ground state.", "In our tests on compounds of Rh, Ir, Pd, Pt or Au with oxygen or a halogen, the gap in r²SCAN was typically 30 to 50% narrower than HSE06's, which may itself be too wide."], "values": {"refractive_index_at_long_wavelengths": 2.4, "electronic_permittivity": 5.76, "refractive_index_at_589_nm": 2.52, "refractive_index_at_589_nm_by_polarisation": {"across c": 2.44, "along c": 2.69}, "birefringence_at_long_wavelengths": 0.193, "birefringence_at_589_nm": 0.252, "abbe_number": 14, "onset_of_direct_absorption_at_1_per_μm_eV": 3.24, "onset_above_band_gap_eV": 0.25, "onset_of_direct_absorption_at_10_per_μm_eV": 3.54, "direct_absorption_at_589_nm_per_μm": 0, "efficiency_of_an_ideal_solar_cell_0.5_μm_thick_by_direct_absorption_percent": 2.4}, "structure": {"cell": {"a": 6.405, "c": 5.465}, "sites": [["Y", "4j", 0.1028, 0.2557, 0], ["Pd", "4j", 0.4046, 0.703, 0], ["O", "2e", 0, 0, 0.25], ["O", "8k", 0.1891, 0.6064, 0.2415]], "relaxed_in": "r²SCAN", "starting_structure": "a guess, made by putting other elements into another crystal's structure, and relaxing or resizing it with learned potentials"}, "ground_state": {"method": "r²SCAN", "program": "dft", "energy_above_hull_meV_per_atom": 3, "magnetic_order": "none"}, "notes_on_the_results": {"notes": ["Every transition is moved up by 1.42 eV, which makes the least direct gap 3.16 eV, as in HSE06. The band gap in HSE06 is 2.99 eV, and without phonons nothing is absorbed between the two.", "The transition across r²SCAN's least direct gap, at Γ, is forbidden or nearly so: its Kane energy 2|p|²/m is under 0.01 eV. The first transition at that point whose mean Kane energy is 1 eV or more lies 2.11 eV higher.", "The polarisations' onsets lie close together: their spread, from where one reaches 1 per μm to where all do, is 0.07 eV.", "Up to 10 eV, the mean ε₂, smoothed, has 5 peaks, of which the lowest in energy and the most prominent are 5.2 at 4.0 eV, 5.8 at 5.5 eV, 5.5 at 7.0 eV and 4.7 at 8.2 eV.", "Sunlight (AM1.5G) offers 1.9 mA/cm² above the band gap of 2.99 eV, of which a film 500 nm thick on a mirror, with no reflection at its front, absorbs 1.0 by direct transitions. With only the radiative loss of a perfect absorber with that gap, a film's efficiency would be 2.4%."]}, "run_times": {"this_property": ["HSE06 single point with band energies (18 atoms, 54 k-points, bands at 4 k-points): 35 s on 16 vCPUs (AMD EPYC).", "r²SCAN single point with independent-particle optics, 2 runs (18 atoms, 72 k-points): 14 s (1 k-point for the optics, 66 empty bands) and 6.0 min (91 empty bands) on 4 vCPUs (AMD EPYC).", "Together these used 34 vCPU-minutes."]}}